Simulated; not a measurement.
{"formula": "BaAg(SeO4)2", "space_group": "P-1", "property": "effective masses", "method": {"name": "r²SCAN without spin–orbit coupling or phonons, as the bare bands' conductivity masses, averaged over each edge's carriers at 300 K", "program": "The DFT code and BoltzTraP2 26.3.1"}, "notes": ["A carrier's mass is the harmonic mean over directions.", "The distance to the next band is the least at one k-point, among the states within 0.1 eV of the edge.", "The moments are held in their order, which a real crystal may have lost at 300 K. Another order, even of nearly the same energy, can halve or double a heavy mass.", "Values are capped at 50 mₑ. A heavier mass is only rough, and the interpolation's noise can make it far too light.", "The remaining notes are on the crystal's structure and ground state.", "r²SCAN can choose the wrong magnetic order, or give one to a crystal that really has none."], "caution": "Some of these results are doubtful; see the notes after them.", "structure": {"cell": {"a": 5.097, "b": 5.126, "c": 8.134, "alpha": 87.09, "beta": 72.43, "gamma": 61.32}, "sites": [["Ag", "1a", 0, 0, 0], ["Ba", "1g", 0, 0.5, 0.5], ["Se", "2i", 0.4825, 0.7684, 0.2409], ["O", "2i", 0.1607, 0.2617, 0.8198], ["O", "2i", 0.2298, 0.0632, 0.1695], ["O", "2i", 0.354, 0.8341, 0.4548], ["O", "2i", 0.4935, 0.4593, 0.1896]], "relaxed_in": "r²SCAN", "starting_structure": "a calculated one from the Alexandria database"}, "values": {"electron_mass_mₑ": 18, "electron_masses_by_direction_mₑ": {"at 9° from a": 7.0, "at 9° from c": "over 50", "at 2° from the normal to the ac plane": "over 50"}, "electron_density_of_states_mass_mₑ": 15, "effective_density_of_conduction_states_at_300_K_per_cm3": 1.5e+21, "distance_to_the_next_conduction_band_of_its_spin_eV": 2.57, "hole_mass_mₑ": 6.1, "hole_masses_by_direction_mₑ": {"at 2° from a": 2.4, "at 7° from the normal to the ac plane": 13, "normal to the ab plane": "over 50"}, "hole_density_of_states_mass_mₑ": 7.5, "effective_density_of_valence_states_at_300_K_per_cm3": 5.2e+20, "distance_to_the_next_valence_band_of_its_spin_eV": 0.16}, "ground_state": {"method": "r²SCAN", "program": "dft", "energy_above_hull_meV_per_atom": 46, "magnetic_order": "antiferromagnetic", "kind_of_order_is_decided_in_this_method": false}, "notes_on_the_results": {"notes": ["Electrons: 7.05 mₑ at 9° from a, 51 at 9° from c and 290 at 2° from the normal to the ac plane, with a harmonic mean of 18.2. Their density-of-states mass, with all bands and valleys, is 15.0 mₑ. At the edge's own wavevector, the next band of its spin lies 3.21 eV higher. Among the states within 0.1 eV of the edge, that vertical distance falls to about 2.57 eV.", "Holes: 2.43 mₑ at 2° from a, 12.9 at 7° from the normal to the ac plane and 170 normal to the ab plane, with a harmonic mean of 6.05. Their density-of-states mass, with all bands and valleys, is 7.50 mₑ. At the edge's own wavevector, the next band of its spin lies 0.38 eV lower. Among the states within 0.1 eV of the edge, that vertical distance falls to about 0.16 eV.", "The gap of these bands, 0.87 eV, is well under HSE06's, 2.27, so their edges may be other states than the real ones, or have other shapes.", "The magnetic cell is twice as large as the crystal's primitive cell. That folds the bands, so the next band can be the same one, brought from another wavevector.", "The remaining notes are on the crystal's structure and ground state.", "The crystal's relaxation began in space group R-3 with 12 atoms in the primitive cell, and didn't keep that symmetry.", "The magnetic order is undecided, since the lowest states are too close to rank with confidence.", "Without a U, the gap in r²SCAN of a compound with moments on an open d shell can be several times too narrow."], "on_the_method": {"known_error": "We have no test on magnets or on bands as narrow as its electrons' and holes', whose masses depend strongly on the functional, and whose real carriers often hop as small polarons."}}, "run_times": {"this_property": ["r²SCAN single point with band energies, 5 runs (24 atoms, 120 k-points, spin-polarised): from 28 s (bands at 2 k-points) to 80 s (bands at 320 k-points) on 16 vCPUs (AMD EPYC), summing to 4.8 min.", "BoltzTraP2, band interpolation and Boltzmann transport (24 atoms, 8 bands, 352 irreducible k-points): 6 s on 4 vCPUs (AMD EPYC).", "Together these used 78 vCPU-minutes."]}}